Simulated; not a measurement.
{"formula": "KSmIn2I6", "space_group": "R3", "property": "refractive index and optical absorption", "method": {"name": "r²SCAN+rVV10 by independent particles, moved to HSE06's gap, without excitons, local fields, phonons or spin–orbit coupling", "program": "our DFT code", "known_error": "We have no test with 4f electrons held in the core, and in our tests on 54 other crystals with direct gaps over 1.2 eV, it missed the refractive index measured below the gap by 3% on average."}, "notes": ["If p, d or f levels of I form a band edge, spin–orbit coupling mixes them, which can shrink the spread between polarisations. The 4f electrons of Sm are held in the core, so every transition from or to them is missing, and the real crystal can absorb light below these onsets.", "The onsets share the error of HSE06's gap. In our tests on six semiconductors with 4f electrons in the core, HSE06's gap was narrower than the measured one, mostly an edge of absorption, by 0.35 eV on average and by up to 0.6.", "The remaining notes are on the crystal's structure and ground state.", "Sm is calculated as trivalent, with its 4f electrons held in the core, so their moment and levels are left out. Its PAW file is pslibrary's, regenerated with an added f projector that was set by agreement with VASP.", "Sm's empty 4f level may really lie below the conduction band, and narrow the gap.", "The gap in r²SCAN+rVV10 is usually too narrow, unless a real 4f level lies inside it.", "The ground state's values with spin–orbit coupling are our DFT code's without it, plus the changes that VASP finds in r²SCAN, since our DFT code can't add it with our PAW files that hold 4f electrons in the core."], "caution": "Some of these results are doubtful; see the notes after them.", "structure": {"cell": {"a": 8.614, "c": 21.062}, "sites": [["K", "3a", 0, 0, 0], ["Sm", "3a", 0, 0, 0.4858], ["In", "3a", 0, 0, 0.2788], ["In", "3a", 0, 0, 0.7961], ["I", "9b", 0.0121, 0.3944, 0.2306], ["I", "9b", 0.0503, 0.6627, 0.0605]], "relaxed_in": "r²SCAN+rVV10", "starting_structure": "a calculated one from the Alexandria database"}, "values": {"refractive_index_at_long_wavelengths": 2.13, "electronic_permittivity": 4.54, "refractive_index_at_589_nm": 2.27, "refractive_index_at_589_nm_by_polarisation": {"across c": 2.3, "along c": 2.22}, "birefringence_at_long_wavelengths": 0.057, "birefringence_at_589_nm": 0.087, "abbe_number": 9.6, "onset_of_direct_absorption_at_1_per_μm_eV": 3.18, "onset_above_band_gap_eV": 0.1, "onset_of_direct_absorption_at_10_per_μm_eV": 3.38, "direct_absorption_at_589_nm_per_μm": 0, "efficiency_of_an_ideal_solar_cell_0.5_μm_thick_by_direct_absorption_percent": 2.8}, "ground_state": {"method": "r²SCAN+rVV10", "program": "our DFT code", "energy_above_hull_meV_per_atom": 63, "magnetic_order_without_4f_moments": "none"}, "notes_on_the_results": {"notes": ["Every transition is moved up by 0.46 eV, which makes the least direct gap 3.16 eV, as in HSE06. The band gap in HSE06 is 3.08 eV, and without phonons nothing is absorbed between the two.", "The transition across r²SCAN+rVV10's least direct gap, at Γ, is allowed: its Kane energy 2|p|²/m is 1.23 eV, as a mean over polarisations (1.8 across c and 0.00 along c). That is summed over the 2 transitions within about 0.03 eV of the lowest.", "Some polarisation reaches 1 per μm at 3.17 eV, and at 3.35 eV all of them do, a spread of 0.18 eV. By axis, it is first reached at 3.17 eV across c and 3.35 eV along c.", "Up to 10 eV, the mean ε₂, smoothed by 0.1 eV, has 5 peaks, of which the lowest in energy and the most prominent are 4.3 at 3.6 eV, 5.7 at 4.6 eV, 7.9 at 5.3 eV and 5.6 at 6.5 eV.", "Sunlight (AM1.5G) offers 1.4 mA/cm² above the band gap of 3.08 eV, of which a film 500 nm thick on a mirror, with no reflection at its front, absorbs 1.1 by direct transitions. With only the radiative loss of a perfect absorber with that gap, a film's efficiency would be 2.8%.", "Spin–orbit coupling, which is left out, narrows the least direct gap by an estimated 0.08 eV, and may move the onsets by as much.", "The remaining notes are on the crystal's structure and ground state.", "The crystal's relaxation moved far from the starting structure."]}, "run_times": {"this_property": ["Our DFT code, HSE06 single point with band energies (10 atoms, 3×3×3 k-mesh, bands at 3 k-points): 2.2 min on 16 vCPUs (Intel Xeon).", "Our DFT code, r²SCAN+rVV10 single point with independent-particle optics (10 atoms, 50 k-points, 153 bands, k·p interpolation between the k-points): 3.0 min on 4 vCPUs (Intel Xeon).", "Our DFT code, r²SCAN+rVV10 single point with independent-particle optics (10 atoms, 50 k-points, 1 k-point for the optics, 34 empty bands): 83 s on 4 vCPUs (Intel Xeon).", "Together these used 53 vCPU-minutes."]}}